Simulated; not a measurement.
{"formula": "NbIr", "space_group": "P4/mmm", "property": "phonon-limited electrical resistivity", "method": {"name": "Harmonic phonons and their coupling to the electrons by linear response in PBEsol, with spin–orbit coupling, and then the Boltzmann equation, whose result our own script scales to the converged plasma energy", "program": "dft", "known_error": "In our tests on 16 heavy metals it gave 0.6 to 1.3 times the measured resistivities, and typically 0.85 times."}, "notes": ["The mesh of phonons stands for a supercell 14 Å wide. The electrons' smearing of 0.4 eV, with which the phonons were calculated, can hide a weak charge-density wave. For the sums over the Fermi surface, the phonons and their coupling were interpolated onto a much denser mesh.", "The resistivity that is given without an axis is the inverse of the conductivity's mean over directions, the mean free path is a mean too, and the plasma energy a root mean square.", "In our tests on 19 superconductors, which were without spin–orbit coupling, λ in PBEsol missed the value inferred from experiment by a factor of 1.4 on average.", "It's in PBEsol since the DFT code's linear response in r²SCAN doesn't take spin–orbit coupling."], "caution": "Some of these results are doubtful; see the notes after them.", "structure": {"cell": {"a": 2.861, "c": 3.869}, "sites": [["Nb", "1a", 0, 0, 0], ["Ir", "1d", 0.5, 0.5, 0.5]], "relaxed_in": "r²SCAN", "starting_structure": "a measured one from the Crystallography Open Database"}, "values": {"resistivity_300K_microohm_cm": 17, "resistivity_by_axis_300K_microohm_cm": {"a": 17, "c": 16}, "resistivity_rise_300K_percent_per_K": 0.35, "resistivity_77K_microohm_cm": 3.1, "resistivity_of_8nm_wire_along_best_of_three_axes_300K_microohm_cm": 22, "current_weighted_mean_free_path_300K_nm": 4.5, "drude_lifetime_300K_fs": 5.0, "electronic_thermal_conductivity_by_wiedemann_franz_300K_W_per_m_K": 43, "plasma_energy_eV": 7.7, "plasma_energy_by_axis_eV": {"a": 7.7, "c": 7.5}, "root_mean_square_fermi_speed_1e6_m_per_s": 0.65, "states_of_both_spins_at_fermi_level_per_eV_per_atom": 0.81, "electron_phonon_coupling_lambda": 0.88, "transport_electron_phonon_coupling": 0.92, "phonon_energy_below_which_half_of_the_transport_coupling_lies_meV": 13, "phonon_energy_below_which_half_of_the_resistivity_at_77K_lies_meV": 11}, "ground_state": {"method": "r²SCAN", "program": "dft", "energy_above_hull_meV_per_atom": 0, "magnetic_order": "none"}, "notes_on_the_results": {"notes": ["A separate calculation in r²SCAN, without spin–orbit coupling, found an imaginary harmonic phonon, of 4.5i meV. So the crystal may distort, or its softest phonons may depend much on the method or the meshes, and these values may be well off.", "The values aren't for the structure given, but for the one to which it relaxes again in PBEsol without spin–orbit coupling, where its volume is 1.7% smaller.", "In μΩ cm, the resistivity is 1207 times the transport coupling, λ_tr, over the square of the plasma energy in eV, times 0.97 for how fully 300 K excites the phonons, and times 0.91 for the rest: the current favours the states that scatter least, and the bands change within kT of the Fermi level. The rise with temperature and the value at 77 K are by Ziman's formula, which at 77 K lay 10 to 80% above the full Boltzmann equation in our tests.", "The wire is a square one along c, the best of three directions at right angles, whose walls scatter every electron diffusely. Wires in other directions may differ: in our two tests on cubic metals, they gave up to 7% more in NiAl, and about twice as much in ReO₃.", "The mean free path isn't scaled to the converged plasma energy, and its convergence with the mesh for the Fermi surface wasn't checked. With an eighth of the points on the mesh for the Fermi surface, the resistivity comes out within 1%, and the wire's differs by 4%. The full mesh's density of states is within 3% of the converged one. There were 2 runs, in which the phonons' mesh, the k-points and the Fermi surface's mesh stood for supercells of the following widths. At 11, 33 and 89 Å, the softest phonons depended much on their interpolation, and λ was 0.86. The run at 14, 27 and 96 Å gave this result. Plainly interpolated, some phonons would be imaginary, and only their correction on a finer mesh of k-points makes them real, so λ is rougher than usual."]}, "run_times": {"this_property": ["PBEsol single point (2 atoms, 256 k-points): 4 s on 4 vCPUs (AMD EPYC).", "PBEsol relaxation, 2 runs (2 atoms): 12 s (2,800 k-points, 6 steps) and 15 s (6,760 k-points, 5 steps) on 4 vCPUs (AMD EPYC).", "PBEsol+SOC DFPT electron–phonon coupling with its ground state, Boltzmann resistivity and Eliashberg equations, 2 runs (2 atoms): 9.9 min (864 k-points, 32-point q-mesh, 16,384-point fine k- and q-mesh) and 13 min (512 k-points, 64-point q-mesh, 21,952-point fine k- and q-mesh) on 60 vCPUs.", "Together these used 22 vCPU-hours."]}}